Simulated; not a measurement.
{"formula": "BaSr4Fe5O15", "space_group": "P4/mmm", "property": "lattice thermal conductivity", "of": {"temperature_K": 300}, "method": {"name": "the phonons' Boltzmann equation with three-phonon, four-phonon and isotope scattering but none by electrons or spins, and wave-like tunnelling between branches, on forces from r²SCAN+U", "program": "The DFT code, phono3py 4.13 and FourPhonon 1.3, with our own scripts for the force constants", "known_error": "In our test on six metals, against the lattice's part in published calculations that have the electrons' scattering, three came within 15% and three were about 2 to 4 times too high, and four carbides and nitrides that we checked for their high values were 4 to 9 times too high."}, "notes": ["Ba and Sr are ordered here on sites with like surroundings, over which a real sample may mix them at random. The conductivity is the ordered model's. Scattering by disorder is left out, so the disordered alloy's may be several times lower, above all where it mixes unlike masses.", "The conductivity is a mean over directions, for the perfect lattice as it is at 0 K, whether or not that survives to this temperature.", "The force constants were fitted to the forces in 56 randomly displaced supercells, without the long-range forces of Born charges, which need a gap.", "The forces are those of the ferromagnetic state that was calculated, at 0 K. Heat that the spins carry is left out, and so is their scattering of phonons. That scattering would lower the lattice's part, above all where the spins are disordered.", "The strongest bonds set the cubic forces' share, which says little of a loosely held atom.", "The carriers' medians are weighted by the heat that each mode carries, and that of the free path needn't be the product of the other two. These medians follow whichever modes still carry the heat, so more scattering can raise them.", "Branches are counted from the lowest at each wavevector.", "The phonons' mesh has 243 wavevectors, and a listed mode's share of the heat is that of all its equivalent wavevectors together. The modes nearest Γ also stand for the longer waves that the mesh misses, so their shares, and those of the lowest frequencies, depend on the mesh.", "Tunnelling between branches is in the conductivity, and is left out of the shares of the heat and of the medians.", "This cell is nearly made up of copies of a smaller one, whose branches it folds together, so tunnelling's share isn't settled. In our test, on structures that a learned potential relaxed and with its forces, practically pure MgO, Si and AlN in cells of 16 to 64 atoms got 11 to 25% less conductivity than in their own cells, and up to 22% of it counted as tunnelling, against under 1%.", "An element's sites are numbered in the order in which the structure lists them.", "The heat capacity and the diffusivity too are the vibrations' alone.", "The supercells' electrons are smeared by 0.2 eV, which weakens any anomaly that comes from the Fermi surface.", "Wavevectors q are in the reciprocal axes of the conventional cell.", "The remaining notes are on the crystal's structure and ground state.", "r²SCAN+U can choose the wrong magnetic order, or give one to a crystal that really has none."], "caution": "Some of these results are doubtful; see the notes after them.", "structure": {"cell": {"a": 3.871, "c": 19.375}, "sites": [["Ba", "1a", 0, 0, 0], ["Sr", "2g", 0, 0, 0.203], ["Sr", "2g", 0, 0, 0.401], ["Fe", "1d", 0.5, 0.5, 0.5], ["Fe", "2h", 0.5, 0.5, 0.1034], ["Fe", "2h", 0.5, 0.5, 0.302], ["O", "1c", 0.5, 0.5, 0], ["O", "2e", 0, 0.5, 0.5], ["O", "2h", 0.5, 0.5, 0.2038], ["O", "2h", 0.5, 0.5, 0.4011], ["O", "4i", 0, 0.5, 0.1057], ["O", "4i", 0, 0.5, 0.3025]], "relaxed_in": "r²SCAN+U (U = 2.5 eV on Fe)", "starting_structure": "a calculated one from the Materials Project"}, "values": {"conductivity_W_per_m_K": 5.2, "conductivity_by_axis_W_per_m_K": {"a": 5.9, "b": 5.9, "c": 3.8}, "isotopically_pure_conductivity_W_per_m_K": 5.2, "conductivity_in_100_nm_grains_W_per_m_K": 4.4, "conductivity_by_axis_within_one_100_nm_grain_W_per_m_K": {"a": 5.0, "b": 5.0, "c": 3.1}, "frequency_below_which_heat_is_carried_in_100_nm_grains_cm-1": {"50%": 113, "90%": 363}, "percent_of_heat_by_the_lowest_three_branches_in_100_nm_grains": 31, "lattice_thermal_diffusivity_mm2_per_s": 1.7, "isochoric_heat_capacity_MJ_per_m3_K": 3.02, "heat_carriers": {"median_free_path_nm": 11, "median_speed_km_per_s": 3.7, "median_lifetime_ps": 3.5, "percent_of_heat_capacity_that_carries_half_the_heat": 1.3}, "frequency_below_which_heat_is_carried_cm-1": {"50%": 93, "90%": 344}, "percent_of_heat_by_frequency_cm-1": {"0 to 50": 24, "50 to 100": 31, "100 to 150": 10, "150 to 200": 8, "200 to 250": 5, "250 to 300": 7, "300 to 350": 6, "350 to 400": 5, "over 400": 5}, "percent_of_heat_by_branch": {"1": 13, "2": 19, "3": 7, "4": 5, "5": 7, "6": 2, "7 to 75": 46}, "modes_that_carry_the_most_heat": [{"branch": 2, "at": "q = (1/9, 0, 1/3)", "equivalent_wavevectors": 8, "frequency_cm-1": 48, "speed_km_per_s": 4.0, "lifetime_ps": 17, "percent_of_heat": 5.7}, {"branch": 2, "at": "q = (1/9, 0, 0)", "equivalent_wavevectors": 4, "frequency_cm-1": 41, "speed_km_per_s": 4.1, "lifetime_ps": 24, "percent_of_heat": 5.3}, {"branch": 5, "at": "q = (1/9, 0, 1/3)", "equivalent_wavevectors": 8, "frequency_cm-1": 76, "speed_km_per_s": 6.1, "lifetime_ps": 6.6, "percent_of_heat": 5.0}, {"branch": 1, "at": "q = (1/9, 0, 0)", "equivalent_wavevectors": 4, "frequency_cm-1": 41, "speed_km_per_s": 4.0, "lifetime_ps": 19, "percent_of_heat": 4.0}, {"branch": 3, "at": "q = (1/9, 0, 0)", "equivalent_wavevectors": 4, "frequency_cm-1": 63, "speed_km_per_s": 6.0, "lifetime_ps": 6.5, "percent_of_heat": 3.0}, {"branch": 1, "at": "q = (0, 0, 1/3)", "equivalent_wavevectors": 2, "frequency_cm-1": 25, "speed_km_per_s": 4.2, "lifetime_ps": 37, "percent_of_heat": 2.2}, {"branch": 2, "at": "q = (0, 0, 1/3)", "equivalent_wavevectors": 2, "frequency_cm-1": 25, "speed_km_per_s": 4.2, "lifetime_ps": 37, "percent_of_heat": 2.2}, {"branch": 7, "at": "q = (1/9, 1/9, 1/3)", "equivalent_wavevectors": 8, "frequency_cm-1": 99, "speed_km_per_s": 4.9, "lifetime_ps": 5.1, "percent_of_heat": 2.1}], "heat_capacity_weighted_anharmonic_linewidth_percent_of_frequency": 4.5, "cubic_forces_at_classical_thermal_displacements_percent_of_harmonic": 17, "four_phonon_percent_of_heat_carrying_phonons_scattering": 9, "tunnelling_percent_of_conductivity": null}, "ground_state": {"method": "r²SCAN+U", "program": "dft", "energy_above_hull_meV_per_atom": 11, "magnetic_order": "ferromagnetic"}, "notes_on_the_results": {"notes": ["In r²SCAN+U the crystal has no gap, or one of under 0.1 eV. Heat that electrons carry, which is most of a good metal's, is left out, and so is their scattering of phonons. In our test, InAs, InSb and black phosphorus, whose calculated gaps are under 0.1 eV, came within 13% of their measured conductivities. Cu, TiC and θ-TaN came within 15% of the lattice's part in published calculations that have that scattering, but W was 4 times as high. Al was about 2 to 3.5 times as high as published even without it. TiN, HfN, TaC and NbC, which were checked for their high values, were 4 to 9 times as high as published lattice parts.", "The conductivity would be 9% higher without four-phonon scattering, and 1% lower in the relaxation-time approximation.", "Our own correction for the longest sound waves, which phono3py's mesh samples poorly, gives 11% of the conductivity.", "The grains' walls are taken to scatter every phonon. The conductivity in grains includes 1.1 W/(m K) of tunnelling, which was calculated again with the walls' scattering added to the modes' widths. The values by axis within one grain include tunnelling.", "Tunnelling isn't calculated again for the mean values without four-phonon scattering and with one isotope of each element, but is held at 1.1 W/(m K).", "By the fitted force constants, the lowest optical mode at Γ is 68 cm⁻¹, moving the atoms mostly perpendicular to c, with 33% of its kinetic energy on Sr (30% on Sr2), 28% on Ba, 23% on Fe (10% on Fe2) and 16% on O; and the lowest mode of the waves that double the cell, at Z, is 36 cm⁻¹, moving the atoms mostly perpendicular to c, with 28% of its kinetic energy on Ba, 26% on Sr (23% on Sr1), 26% on Fe (19% on Fe2) and 21% on O (10% on O5). Under 40 cm⁻¹ the fit can be off by tens of cm⁻¹, and can hide a weak instability. A mode can be low because its atoms are heavy, so these shares needn't show which atom is held most loosely.", "At 300 K its phonons are strongly damped. Heat then also shifts their frequencies, which is left out, and can change the value by a third or more.", "A separate calculation of its harmonic spectrum, by frozen waves, found no imaginary mode at its own wavevectors.", "The remaining notes are on the crystal's structure and ground state.", "The Fe ions lie on a symmetry axis and, by a rough count from the net moment, may have their d level partly filled, and no run started from a Jahn–Teller distortion that alternates from ion to ion. So r²SCAN+U could have missed a gap that needs such a distortion, or an order of the orbitals or charges.", "The crystal comes out as a metal with its U, which suits insulators: a U favours moments, and an order of charges or orbitals that would open a gap can be missed."]}, "run_times": {"this_property": ["Drawing of randomly displaced supercells: 2 s on 4 vCPUs (Intel Xeon).", "r²SCAN+U single point, 60 runs (spin-polarised): from 2.1 min (75 atoms, 30 k-points) to 16 min (125 atoms, 32 k-points) on 16 vCPUs, summing to 6.2 h.", "phono3py and FourPhonon, phonon Boltzmann transport with three-phonon scattering and randomly sampled four-phonon processes, after a fit of force constants to given forces (25 atoms, 243 three-phonon q-points): 5.9 min on 16 vCPUs (AMD EPYC).", "Together these used 101 vCPU-hours."]}}